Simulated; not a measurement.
{"formula": "HfB12", "space_group": "Fm-3m", "property": "phonon-limited electrical resistivity", "method": {"name": "Harmonic phonons and their coupling to the electrons by linear response in PBEsol, with spin–orbit coupling, and then the Boltzmann equation, whose result our own script scales to the converged plasma energy", "program": "dft", "known_error": "In our tests on 16 heavy metals it gave 0.6 to 1.3 times the measured resistivities, and typically 0.85 times."}, "notes": ["The mesh of phonons stands for a supercell 16 Å wide. The electrons' smearing of 0.4 eV, with which the phonons were calculated, can hide a weak charge-density wave. For the sums over the Fermi surface, the phonons and their coupling were interpolated onto a much denser mesh.", "The wire is a square one along an edge of the cubic cell, whose walls scatter every electron diffusely. Wires in other directions may differ: in our two tests on cubic metals, they gave up to 7% more in NiAl, and about twice as much in ReO₃.", "In our tests on 19 superconductors, which were without spin–orbit coupling, λ in PBEsol missed the value inferred from experiment by a factor of 1.4 on average.", "It's in PBEsol since we don't run r²SCAN's linear response with spin–orbit coupling."], "caution": "Some of these results are doubtful; see the notes after them.", "structure": {"cell": {"a": 7.373}, "sites": [["Hf", "4a", 0, 0, 0], ["B", "48i", 0.5, 0.1698, 0.1698]], "relaxed_in": "r²SCAN", "starting_structure": "a calculated one from the Materials Project"}, "values": {"resistivity_300K_microohm_cm": 20, "resistivity_rise_300K_percent_per_K": 0.39, "resistivity_77K_microohm_cm": 3.6, "resistivity_of_8nm_wire_along_best_of_three_axes_300K_microohm_cm": 28, "current_weighted_mean_free_path_300K_nm": 6.5, "drude_lifetime_300K_fs": 5.6, "electronic_thermal_conductivity_by_wiedemann_franz_300K_W_per_m_K": 37, "plasma_energy_eV": 6.6, "root_mean_square_fermi_speed_1e6_m_per_s": 1.15, "states_of_both_spins_at_fermi_level_per_eV_per_atom": 0.1, "electron_phonon_coupling_lambda": 0.69, "transport_electron_phonon_coupling": 0.83, "phonon_energy_below_which_half_of_the_transport_coupling_lies_meV": 9.6, "phonon_energy_below_which_half_of_the_resistivity_at_77K_lies_meV": 7.5}, "ground_state": {"method": "r²SCAN", "program": "dft", "energy_above_hull_meV_per_atom": 52, "magnetic_order": "none"}, "notes_on_the_results": {"notes": ["Those differ slightly, which adds to the error of any difference between the runs, and can by itself fail a check.", "The values aren't for the structure given, but for the one to which it relaxes again in PBEsol without spin–orbit coupling, where its volume is 1.0% smaller.", "In μΩ cm, the resistivity is 1207 times the transport coupling, λ_tr, over the square of the plasma energy in eV, times 0.89 for how fully 300 K excites the phonons, and times 0.99 for the rest: the current favours the states that scatter least, and the bands change within kT of the Fermi level. The rise with temperature and the value at 77 K are by Ziman's formula, which at 77 K lay 10 to 80% above the full Boltzmann equation in our tests.", "The mean free path isn't scaled to the converged plasma energy, and its convergence with the mesh for the Fermi surface wasn't checked. With an eighth of the points on the mesh for the Fermi surface, the resistivity comes out 3% lower, and the wire's differs by 2%. The full mesh's density of states is within 3% of the converged one. There were 2 runs, in which the phonons' mesh, the k-points and the Fermi surface's mesh stood for supercells of the following widths. At 13, 38 and 102 Å, the softest phonons depended much on their interpolation, and λ was 0.71. The run at 16, 31 and 94 Å gave this result. At q = (0.5, 0.5, 0.5) in the reciprocal axes of the cell that is given, where a distortion would double the primitive cell, the phonons are merely interpolated, so an instability there could be missed."]}, "run_times": {"this_property": ["PBEsol single point, 2 runs (13 atoms): 3 s (5×5×5 k-mesh) and 7 s (1,024 k-points) on 4 vCPUs.", "PBEsol relaxation (13 atoms, 7×7×7 k-mesh, 6 steps): 9 s on 4 vCPUs (Intel Xeon).", "PBEsol+SOC DFPT electron–phonon coupling with its ground state, Boltzmann resistivity and Eliashberg equations (13 atoms, 432 k-points, 16-point q-mesh, 8,192-point fine k- and q-mesh): 8.7 h on 60 vCPUs (Intel Xeon).", "PBEsol+SOC DFPT electron–phonon coupling with its ground state, Boltzmann resistivity and Eliashberg equations (13 atoms, 6×6×6 k-mesh, 3×3×3 q-mesh, 18×18×18 fine k- and q-mesh): 11 min on 60 vCPUs (Intel Xeon).", "Together these used 530 vCPU-hours."]}}